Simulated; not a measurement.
{"formula": "Cs2ZnF4", "space_group": "I4/mmm", "property": "orbital make-up of the electronic states", "method": {"name": "r²SCAN, with Löwdin's projections of the states", "program": "our DFT code", "known_error": "In our tests on 61 crystals, our DFT code and VASP agreed within 0.05 eV on a centre and 1 point on a share nine times in ten, but another choice of orbitals often changes a share by 10 to 60% of itself, and typically moves a centre by 0.1 eV, or by 0.3 for an early metal's d and 0.7 for a metal's p."}, "notes": ["Our DFT code projects the states on free atoms' orbitals, made orthogonal by Löwdin's method, and our own script averages over energy, so counts and shares are approximate.", "A shell's centre is the mean energy of the middle 80% of its filled states, over all its element's atoms, and its marks are the means around their 10% and 90% points. Its count includes its share of the bonds, so a formally empty shell has one too.", "What a shell has below the lowest energy that is counted, as in the 2s bands of N, O and F, is left out, so its count can be short.", "In our tests against measurement (in arXiv:1505.05245 and arXiv:2007.11150), r²SCAN put the d states of Zn and Cd 1.6 to 3.2 eV too high.", "Energies are from the valence-band top, and states are counted down to −12 eV, or −17 for Cs 5p and Zn 3d. A shell may have gaps between its marks, so its centre is a mean and needn't be a level. Weight in a distant band can pull a mark far out, and the centre too.", "The shares of the highest filled and the lowest empty state are means over any states that are degenerate with them. Those within 0.3 eV can differ, since a flatter band nearby can outweigh that state.", "The empty d shell of Cs isn't projected on, so the other atoms' shares take in part of that weight.", "These states are calculated without spin–orbit coupling, which would split Cs 5p.", "The remaining notes are on the crystal's structure and ground state.", "The gap of a halide in r²SCAN is typically 25 to 35% too narrow, by our tests."], "caution": "Some of these results are doubtful; see the notes after them.", "structure": {"cell": {"a": 4.265, "c": 14.504}, "sites": [["Cs", "4e", 0, 0, 0.3526], ["Zn", "2a", 0, 0, 0], ["F", "4c", 0, 0.5, 0], ["F", "4e", 0, 0, 0.1359]], "relaxed_in": "r²SCAN", "starting_structure": "a calculated one, made by putting other elements into a structure from the Materials Project or the Crystallography Open Database and relaxing it with the learned potential PET-OMat"}, "values": {"filled_shells": {"Cs 5p": {"electrons_per_atom": 5.9, "centre_eV": -5.6, "lower_mark_eV": -6.1, "upper_mark_eV": -4.1}, "Zn 3d": {"electrons_per_atom": 10.0, "centre_eV": -3.09, "lower_mark_eV": -4.2, "upper_mark_eV": -0.9}, "F 2p": {"electrons_per_atom": 5.8, "centre_eV": -1.85, "lower_mark_eV": -4.2, "upper_mark_eV": -0.9}}, "shares_within_0.3_eV_of_the_valence_band_top_percent": {"F 2p": 64, "Zn 3d": 35, "the rest": 2}, "shares_within_0.3_eV_of_the_conduction_band_bottom_percent": {"F 2p": 5, "the rest": 95}, "shares_of_the_highest_filled_state_percent": {"F 2p": 63, "Zn 3d": 35, "the rest": 2}, "shares_of_the_lowest_empty_state_percent": {"F 2p": 4, "the rest": 96}}, "ground_state": {"method": "r²SCAN", "program": "our DFT code", "energy_above_hull_meV_per_atom": 0, "magnetic_order": "none"}, "notes_on_the_results": {"notes": ["The highest energy at which Cs 5p holds most of the states is −5.07 eV, and the next band begins 0.25 eV above that.", "The rest of the states lies in shells that aren't named, such as most elements' outer s, or in no orbital, as between the atoms. At the conduction-band bottom it is so large that the named shells are a poor description. Most metals' empty p shells aren't projected on, so their neighbours' counts and shares take in part of that weight.", "The remaining notes are on the crystal's structure and ground state.", "Learned potentials relaxed some other structures of this formula and put them higher, and DFT didn't calculate them, so one may still be lower."]}, "run_times": {"this_property": ["Our DFT code, r²SCAN single point with density of states (7 atoms, 6×6×6 k-mesh, 14×14×14 k-mesh for the density of states): 10 s on 16 vCPUs (Intel Xeon)."]}}